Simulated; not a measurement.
{"formula": "Rb2Th(BO3)2", "space_group": "R-3m", "property": "spin–orbit splittings at the band edges", "method": {"name": "r²SCAN with spin–orbit coupling", "program": "dft", "known_error": "In our tests on 11 semiconductors with no atom heavier than tellurium, r²SCAN's split-off energies were typically 5% under the measured ones (in Carrier and Wei, arXiv:cond-mat/0403409), while its gaps are usually too narrow, and its spin splittings have had only one test against measurement (Sakano et al., arXiv:1205.3005)."}, "notes": ["The bands, and so the gap, were made self-consistent with spin–orbit coupling, with no atom moved.", "The crystal has an inversion, which with time reversal keeps every level twofold, so no band's spins are split.", "The remaining notes are on the crystal's structure and ground state.", "The gap in r²SCAN is typically 20 to 30% too narrow, by our tests."], "values": {"r²SCAN_gap_without_the_coupling_eV": 4.67, "r²SCAN_gap_with_the_coupling_eV": 4.67, "valence_top_at": "Γ", "conduction_bottom_at": "Γ", "valence_spin_splitting_meV": 0, "valence_spin_splitting_coefficient_α_eV_Å": 0, "conduction_spin_splitting_meV": 0, "conduction_spin_splitting_coefficient_α_eV_Å": 0}, "structure": {"cell": {"a": 5.586, "c": 19.109}, "sites": [["Rb", "6c", 0, 0, 0.2077], ["Th", "3a", 0, 0, 0], ["B", "6c", 0, 0, 0.4064], ["O", "18h", 0.1427, 0.8573, 0.5938]], "relaxed_in": "r²SCAN", "starting_structure": "a calculated one from the Alexandria database"}, "ground_state": {"method": "r²SCAN", "program": "dft", "energy_above_hull_meV_per_atom": 22, "magnetic_order": "none"}, "notes_on_the_results": {"notes": ["Without the coupling, neither edge is a threefold level that lies clear of the other bands, so no split-off energy is given."]}, "run_times": {"this_property": ["r²SCAN+SOC single point with band energies (11 atoms, 4×4×4 k-mesh, with a search for the band edges over many further k-points): 6 s on 16 vCPUs (Intel Xeon)."]}}